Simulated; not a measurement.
{"formula": "NbMn4Rh", "space_group": "F-43m", "property": "optical response and colour of a metal", "method": {"name": "r²SCAN", "program": "dft", "known_error": "In our tests on 21 metals, its reflectance near 633 nm missed the measured one by 4 percentage points in the median, but by 19 to 28 in copper, TiN and AuAl₂, and in an earlier test by 38 in VN."}, "notes": ["The spectrum is that of independent particles, without local fields or spin–orbit coupling. The free electrons' damping isn't calculated, but taken as 0.1 eV. The transitions between bands are smeared by 0.1 eV, and their lifetimes, which would smooth peaks and dips, are left out.", "A reflectance is a flat surface's at normal incidence, and the colour is that of its mirror reflection in daylight. They and ε are means over polarisations. The film is free-standing and has that mean ε, and the sunlight is AM1.5G. The sphere is far smaller than the wavelength, and a value for a range is a mean over photon energy.", "These are the figures of the magnetic order that is given, and can change much with that order. The plasma energy and colour can be far off if the moments are false. Its magnetic order, with its orbitals, has less symmetry than the structure, and so adds to any difference between polarisations. Domains, or warmth, would average that part out.", "The lowest plasmon is taken as the first energy at which ε₁ rises through zero with an ε₂ under 2, or under 5 if that zero is sharp. The strongest peak of energy loss can lie far higher. Over 8 eV ε₁ often grazes zero, so the plasmon can be many eV wide, and another zero could have counted. Its energy hasn't been tested against measurement.", "The remaining notes are on the crystal's structure and ground state.", "r²SCAN can give a metal moments that are too large, or that the real one lacks, and can choose the wrong order.", "r²SCAN's large moments on Mn made several metals' volumes over 5% too large in our tests."], "caution": "The crystal's structure or ground state is in some doubt; see the notes after the results.", "values": {"unscreened_plasma_energy_of_free_electrons_eV": 1.85, "polarisation_of_plasmon_and_onset": "in the direction in which the crystal conducts best", "lowest_plasmon_eV": 10.12, "interband_onset_eV": null, "reflectance_percent": {"450 nm": 56, "550 nm": 58, "633 nm": 61, "650 nm": 61}, "permittivity_at_633_nm": {"ε1": 0.08, "ε2": 32}, "interband_ε2": {"0.5 eV": 57, "0.75 eV": 61, "1 eV": 56, "1.25 eV": 45, "1.5 eV": 42, "2 eV": 32, "3 eV": 21, "5 eV": 9.9}, "colour_CIELAB": {"L*": 81, "a*": 2, "b*": 2, "C*": 3}, "sunlight_absorbed_by_an_opaque_piece_percent": 39, "daylight_through_a_10_nm_film_percent": 16, "width_of_hyperbolic_range_eV": null, "absorption_of_a_small_sphere_in_water_um2_per_um3": {"400 to 700 nm": 10, "700 to 1350 nm": 3.1}, "mean_interband_ε2_from_800_to_2500_nm": 51}, "structure": {"cell": {"a": 6.956}, "sites": [["Nb", "4a", 0, 0, 0], ["Mn", "16e", 0.6236, 0.6236, 0.6236], ["Rh", "4c", 0.25, 0.25, 0.25]], "relaxed_in": "r²SCAN", "starting_structure": "a calculated one from the Alexandria database"}, "ground_state": {"method": "r²SCAN", "program": "dft", "energy_above_hull_meV_per_atom": 194, "magnetic_order": "antiferromagnetic"}, "notes_on_the_results": {"notes": ["The free electrons' plasma energy is 1.85 eV (2.0 at 29° from b, 2.0 at 29° from a and 1.6 along c). The plasmon is given for light polarised in the direction in which the crystal conducts best. That polarisation's ε₁ first rises through zero at 0.18 eV, but with an ε₂ of 147 that is too damped to count as a plasmon. The lowest zero that is sharp, or has little loss, is the plasmon at 10.12 eV.", "For light polarised in the direction in which the crystal conducts best, the ε₂ of the transitions between bands is already over 1 at 0.3 eV, the lowest energy that is looked at, so no onset is given. A clear window, in which it stays under 1 just above the plasmon, is looked for only where the plasmon lies under 5 eV.", "At 633 nm, by axis, ε is −1.0 + 33i along a, −1.0 + 33i along b and 2.3 + 31i along c. Depending on the polarisation, the reflectance runs from 60 to 62%, a contrast of 2 points.", "The absorption of a small sphere of it in water has no strong, clear peak between 0.5 and 5 eV, but rises to 51 μm² per μm³ by 5 eV. The sphere's plasmon needs ε₁ near −3.5 and a small ε₂.", "From 1.87 eV to 2.63 eV, ε₁ is negative for one polarisation and positive for another. But to count as hyperbolic it has to be larger in size than ε₂ in both, and no such range is 0.05 eV wide. Within that stretch it comes nearest at 2.44 eV, where ε is −2.2 + 23i along a and 2.4 + 25i along c.", "The order of its spins splits polarisations that the structure makes alike, so its contrast between polarisations and any hyperbolic range may owe something to that order, and aren't given as values.", "The remaining notes are on the crystal's structure and ground state.", "In its magnetic order, a distortion strains the crystal by up to 1.6% and shifts atoms by up to 0.05 Å, which is averaged out in the structure that is given."]}, "run_times": {"this_property": ["r²SCAN single point with independent-particle optics (12 atoms, 490 k-points, 245-point k-mesh for the optics, 204 bands, k·p interpolation between the k-points, spin-polarised): 78 s on 16 vCPUs (AMD EPYC)."]}}